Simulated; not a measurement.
{"reaction": "MoCl4(PMe3)2 + NH3 → MoCl3(NH2)(PMe3)2 + HCl", "what": "Exchange of Cl in tetrachlorobis(trimethylphosphine)molybdenum with NH3, in the gas", "ligands": {"PMe3": "trimethylphosphine", "NH2": "amido"}, "about": "Each species is calculated as one uncharged molecule in vacuum, in its lowest form found, whatever its form in a real solid, liquid or vapour. Molecules are chosen to fill series, and some have never been made.", "series": ["Exchange of Cl in MoCl4Z2 (Z neutral) with NH3, in the gas", "Exchange of Cl in MoCl4(PMe3)2 with a co-reactant, in the gas"], "method": {"program": "The DFT code, in Gaussian basis sets, with all electrons and scalar relativity (X2C).", "structures": "Shapes, conformers and spins were searched with the learned potential OrbMol-v2. The lowest few of each spin were then relaxed in PBE0-D3(BJ), which also gave the harmonic vibrations. That used x2c-TZVPPall on C and H, and the energies' basis on other atoms.", "energies": "Single points on those structures, each with a search for lower electronic states, in x2c-TZVPPall (quadruple zeta from K on) with added diffuse functions, and with no counterpoise correction. Open shells are unrestricted, and so is a singlet where that lowers it. Each species has the spin that is lowest in ωB97M-V, which is the main method. ωB97M(2) is a double hybrid. Its second-order term can fail badly for a partly filled d shell, above all in the first row.", "thermal_terms": "An ideal gas at 1 bar, of rigid rotors with PBE0-D3(BJ)'s unscaled harmonic vibrations. The entropy of modes under about 100 cm⁻¹ is damped by Grimme's formula. Only one conformer counts, so entropies and free energies of floppy molecules are rough. All the methods share these terms, and the spin–orbit shift.", "charges_and_bond_orders": "Intrinsic charges and spin populations come from the DFT code's own form of intrinsic atomic orbitals, and bond orders are Wiberg–Mayer indices in similar orbitals.", "spin_orbit_coupling": "Its shift is that of self-consistent two-component PBE0, in a triple-zeta basis with spin–orbit core potentials on heavy atoms. A light degenerate radical has its first-order lowering instead, and a free F, Cl or Br atom has its hydride's shift plus that lowering (an atom's from the DFT code's built-in PBE atom)."}, "check_against_measurements": "This reaction counts as unchecked, as the check had too few cases like it. On 30 measured exchange enthalpies (nearly all the mean, per ligand, of replacing all of a centre's halides, methyls or hydrides with HF or water), ωB97M-V is off by a mean of 5 kJ/mol (11%), and passes the marks that were set beforehand.", "check_of_the_search": "Of 139 random reactions that were searched again, with 2.5 times the effort and other random starts, 0 of 263 species and 2 of 32 saddles came out over 4 kJ/mol lower. The largest fall in a barrier was 41 kJ/mol (13%). The reaction enthalpies moved by a mean of 0.1 kJ/mol (0.04%). That leaves out 1 whose repeat hadn't ended.", "products_less_reactants": {"enthalpy_at_298_K_kJ_per_mol": {"ωB97M-V": 41.5, "PBE0-D3(BJ)": 48.7, "r²SCAN-D4": 51.3, "ωB97M(2)": 41.5}, "agreement": "The 4 values agree on its sign. They span 10 kJ/mol, or 24% of ωB97M-V's.", "its_parts_kJ_per_mol": {"ωB97M-V electronic energy": 49.4, "spin–orbit shift": 0.2, "PBE0-D3(BJ) zero-point energy": -6.9, "heating to 298 K": -1.2}, "PBE0-D3(BJ)_entropy_at_298_K_J_per_mol_K": -21, "ωB97M-V_Gibbs_energy_at_1_bar_kJ_per_mol": {"298 K": 48, "500 K": 52, "700 K": 55}, "D3(BJ)_dispersion's_part_of_PBE0's_value_kJ_per_mol": 1.1}, "barrier": {"path": "One step, in the reactant's spin, in which one molecule of the co-reactant binds to the centre, and passes a hydrogen to the leaving ligand's donor atom. No other mechanism was searched, and one may be faster. Any complex of the two reactants isn't calculated here. Where a Lewis acid meets a base such as NH3 or H2O, the barrier from their complex can be higher by 100 kJ/mol or more.", "search": "It's the lowest found in 96 tries with the learned potential OrbMol-v2, refined in PBE0-D3(BJ). It was followed downhill to both sides in PBE0-D3(BJ) too. ", "check_against_measurements": "This kind of step is unchecked, as the check had no such case. A check on 9 measured activation energies (of β-hydride elimination from alkyls of B, Al and Ga, and of the decay of SiH4, Si2H6 and GeH4) missed its marks, as only 5 gave a saddle in PBE0. With ωB97M-V added for such saddles, 9 of the same cases give one, and ωB97M-V is off by a mean of 10 kJ/mol (6.3%), and most on Si2H6, whose saddle lies under its products. Its changes between like molecules are 83% off, and too few are clear for a verdict.", "from_the_separate_reactants_to_the_saddle_without_tunnelling": {"enthalpy_at_298_K_kJ_per_mol": {"ωB97M-V": 55.8, "PBE0-D3(BJ)": 44.8, "r²SCAN-D4": 47.2, "ωB97M(2)": 57.4}, "agreement": "The 4 values agree on its sign. They span 13 kJ/mol, or 23% of ωB97M-V's.", "its_parts_kJ_per_mol": {"ωB97M-V electronic energy": 63.2, "spin–orbit shift": 0.2, "PBE0-D3(BJ) zero-point energy": -1.2, "heating to 298 K": -6.4}, "PBE0-D3(BJ)_entropy_at_298_K_J_per_mol_K": -172, "ωB97M-V_Gibbs_energy_at_1_bar_kJ_per_mol": {"298 K": 107, "500 K": 142, "700 K": 177}, "D3(BJ)_dispersion's_part_of_PBE0's_value_kJ_per_mol": -15.6}, "saddle_in_PBE0-D3(BJ)": {"imaginary_wavenumber_cm⁻¹": 115, "breaking": [{"bond": "N–H", "length_Å": 1.625, "order": 0.22}, {"bond": "Mo–Cl", "length_Å": 4.21, "order": 0.0}], "forming": [{"bond": "Cl–H", "length_Å": 1.373, "order": 0.71}, {"bond": "Mo–N", "length_Å": 2.0, "order": 0.82}], "moving_hydrogen's_intrinsic_charge_e": 0.22, "centre's_intrinsic_charge_e": 0.97, "atoms_Å": "Mo 0.000 0.000 0.000; Cl 0.185 3.085 2.858; Cl -2.202 0.796 0.096; Cl 1.823 -1.548 0.395; Cl 0.034 0.529 -2.428; C -2.412 -1.834 -2.057; P -0.877 -2.053 -1.127; C 0.246 -2.881 -2.275; C -1.276 -3.299 0.131; H -2.707 -2.780 -2.514; H -2.248 -1.080 -2.826; H -3.192 -1.480 -1.386; H -0.230 -3.781 -2.667; H 1.167 -3.137 -1.755; H 0.472 -2.193 -3.089; H -1.659 -4.209 -0.335; H -2.031 -2.896 0.807; H -0.375 -3.527 0.700; C 3.037 1.610 1.182; P 2.006 1.463 -0.301; C 3.176 0.951 -1.580; C 1.517 3.157 -0.707; H 3.906 2.232 0.960; H 3.367 0.616 1.481; H 2.466 2.069 1.988; H 2.674 0.934 -2.544; H 4.012 1.652 -1.598; H 3.535 -0.049 -1.341; H 0.921 3.140 -1.619; H 0.920 3.557 0.112; H 2.402 3.780 -0.850; N -0.064 0.233 1.985; H 0.113 1.796 2.391; H -0.974 0.263 2.429; H 0.613 -0.226 2.582"}}, "rates": {"method": "Transition-state theory for this one path, with no tunnelling or recrossing, for a free precursor molecule in 100 Pa of the co-reactant. It's capped where the step or its reverse would outrun the collisions of hard spheres 5 Å across. Where the two bind by over about 90 kJ/mol, most of the precursor can be held as their complex, and reacts more slowly than this. It's the forward rate alone, in the high-pressure limit, so a small molecule at a reactor's pressure can be far slower, and a surface far faster. The rates aren't checked against measurements, and an error of 10 kJ/mol changes one 8-fold at 300 °C. The methods share their entropies, whose error can be tenfold too, and isn't in the spread.", "200 °C": {"log10_of_the_rate_per_s": {"ωB97M-V": -5.2, "PBE0-D3(BJ)": -4.0, "r²SCAN-D4": -4.3, "ωB97M(2)": -5.4}, "spread_across_methods_in_powers_of_ten": 1.4, "in_ωB97M-V": {"set_by": "the saddle", "ΔH_kJ_per_mol": 56, "log10_of_the_prefactor_of_exp(−ΔH/RT)_per_s": 1.0}}, "300 °C": {"log10_of_the_rate_per_s": {"ωB97M-V": -4.1, "PBE0-D3(BJ)": -3.1, "r²SCAN-D4": -3.3, "ωB97M(2)": -4.2}, "spread_across_methods_in_powers_of_ten": 1.2, "in_ωB97M-V": {"set_by": "the saddle", "ΔH_kJ_per_mol": 57, "log10_of_the_prefactor_of_exp(−ΔH/RT)_per_s": 1.1}}, "400 °C": {"log10_of_the_rate_per_s": {"ωB97M-V": -3.2, "PBE0-D3(BJ)": -2.4, "r²SCAN-D4": -2.6, "ωB97M(2)": -3.4}, "spread_across_methods_in_powers_of_ten": 1.0, "in_ωB97M-V": {"set_by": "the saddle", "ΔH_kJ_per_mol": 58, "log10_of_the_prefactor_of_exp(−ΔH/RT)_per_s": 1.2}}}, "species": [{"species": "MoCl4(PMe3)2", "name": "tetrachlorobis(trimethylphosphine)molybdenum", "formula": "C6H18Cl4MoP2", "spin": "triplet", "⟨S²⟩_in_ωB97M-V": 2.013, "spins_tried": ["singlet", "triplet"], "electronic_energies_of_other_low_spins_over_this_one_kJ_per_mol": {"broken-symmetry singlet (a mixture of spins, with ⟨S²⟩ = 1.00 in ωB97M-V)": {"ωB97M-V": 39.9, "PBE0-D3(BJ)": 40.0, "r²SCAN-D4": 45.9, "ωB97M(2)": 38.6}}, "starts_relaxed": {"by the learned potential": 66, "by DFT, until clearly higher": 5}, "in_PBE0-D3(BJ)": {"bonds_to_the_centre": [{"ligand": "Cl", "count": 2, "distances_Å": {"Mo–Cl": 2.336}, "bond_order": 0.78, "relaxed_force_constant_N_per_m": 168, "ligand's_intrinsic_charge_e": -0.42}, {"ligand": "Cl", "count": 2, "distances_Å": {"Mo–Cl": 2.349}, "bond_order": 0.75, "relaxed_force_constant_N_per_m": 159, "ligand's_intrinsic_charge_e": -0.43}, {"ligand": "PMe3", "count": 2, "distances_Å": {"Mo–P": 2.542}, "bond_order": 0.48, "relaxed_force_constant_N_per_m": 119, "ligand's_intrinsic_charge_e": 0.36}], "angles_degrees": {"Cl–Mo–Cl": [90, 179], "Cl–Mo–P": [87, 90, 91, 92], "P–Mo–P": [176]}, "centre's_charge_e": {"intrinsic": 0.98, "Bader": 1.78}, "centre's_intrinsic_spin_population": 1.82, "dipole_moment_D": 0.33, "highest_filled_level_eV": -6.43, "orbital_gap_eV": 2.91, "zero_point_energy_kJ_per_mol": 616.1, "entropy_at_298_K_J_per_mol_K": 678, "strongest_harmonic_infrared_bands_[cm⁻¹,km/mol]": [[349, 174], [352, 109], [971, 400], [1311, 72], [3058, 55]], "atoms_Å": "Mo 0.000 0.000 0.000; Cl 1.780 0.492 -1.429; Cl -0.975 -1.331 -1.672; Cl -1.759 -0.525 1.462; Cl 0.952 1.366 1.639; C 0.223 -3.560 0.802; P 1.193 -2.036 0.946; C 2.784 -2.433 0.174; C 1.556 -1.903 2.716; H 0.037 -3.767 -0.252; H -0.738 -3.411 1.295; H 0.749 -4.400 1.259; H 3.227 -3.322 0.628; H 2.630 -2.600 -0.892; H 3.457 -1.584 0.288; H 2.228 -1.062 2.880; H 0.626 -1.703 3.249; H 2.009 -2.823 3.091; C -3.131 1.620 -0.974; P -1.345 1.930 -0.964; C -0.946 2.295 -2.694; C -1.160 3.515 -0.104; H -3.666 2.450 -1.439; H -3.475 1.481 0.050; H -3.322 0.700 -1.526; H -1.080 1.386 -3.282; H 0.100 2.593 -2.764; H -1.588 3.087 -3.083; H -1.456 3.391 0.937; H -1.770 4.288 -0.574; H -0.110 3.809 -0.122"}}, {"species": "NH3", "name": "ammonia", "formula": "H3N", "smiles": "N", "spin": "singlet"}, {"species": "MoCl3(NH2)(PMe3)2", "name": "amidotrichlorobis(trimethylphosphine)molybdenum", "formula": "C6H20Cl3MoNP2", "spin": "triplet", "⟨S²⟩_in_ωB97M-V": 2.027, "spins_tried": ["singlet", "triplet"], "electronic_energies_of_other_low_spins_over_this_one_kJ_per_mol": {"broken-symmetry singlet (a mixture of spins, with ⟨S²⟩ = 0.90 in ωB97M-V)": {"ωB97M-V": 28.9, "PBE0-D3(BJ)": 30.0, "r²SCAN-D4": 31.4, "ωB97M(2)": 27.0}}, "starts_relaxed": {"by the learned potential": 66, "by DFT, until clearly higher": 4}, "in_PBE0-D3(BJ)": {"bonds_to_the_centre": [{"ligand": "Cl", "count": 2, "distances_Å": {"Mo–Cl": 2.393}, "bond_order": 0.63, "relaxed_force_constant_N_per_m": 149, "ligand's_intrinsic_charge_e": -0.53}, {"ligand": "Cl", "count": 1, "distances_Å": {"Mo–Cl": 2.471}, "bond_order": 0.48, "relaxed_force_constant_N_per_m": 98, "ligand's_intrinsic_charge_e": -0.57}, {"ligand": "NH2", "count": 1, "distances_Å": {"Mo–N": 1.911}, "bond_order": 1.19, "relaxed_force_constant_N_per_m": 383, "ligand's_intrinsic_charge_e": -0.16}, {"ligand": "PMe3", "count": 2, "distances_Å": {"Mo–P": 2.529}, "bond_order": 0.55, "relaxed_force_constant_N_per_m": 129, "ligand's_intrinsic_charge_e": 0.39}], "angles_degrees": {"Cl–Mo–Cl": [94, 172], "Cl–Mo–N": [86, 180], "Cl–Mo–P": [78, 91], "N–Mo–P": [102], "P–Mo–P": [156]}, "centre's_charge_e": {"intrinsic": 1.0, "Bader": 1.77}, "centre's_intrinsic_spin_population": 1.93, "dipole_moment_D": 2.36, "highest_filled_level_eV": -5.66, "orbital_gap_eV": 3.25, "zero_point_energy_kJ_per_mol": 681.8, "entropy_at_298_K_J_per_mol_K": 663, "strongest_harmonic_infrared_bands_[cm⁻¹,km/mol]": [[333, 92], [729, 74], [971, 420], [1307, 77], [3057, 64]], "atoms_Å": "Mo 0.000 0.000 0.000; Cl 1.991 1.321 -0.134; Cl -1.953 -1.370 -0.174; Cl -0.295 0.402 2.420; N 0.228 -0.310 -1.871; H -0.401 -0.875 -2.429; H 0.993 0.077 -2.412; C 2.023 -3.014 -0.251; P 1.293 -1.925 1.008; C 2.686 -1.420 2.043; C 0.298 -3.026 2.042; H 2.696 -2.429 -0.878; H 1.226 -3.415 -0.876; H 2.574 -3.835 0.211; H 3.209 -2.292 2.439; H 3.365 -0.809 1.448; H 2.301 -0.809 2.859; H -0.125 -2.440 2.857; H -0.521 -3.425 1.444; H 0.910 -3.839 2.438; C -3.037 1.881 0.806; P -1.426 2.089 0.011; C -1.812 2.684 -1.662; C -0.661 3.505 0.835; H -3.605 2.812 0.776; H -2.872 1.573 1.838; H -3.583 1.088 0.295; H -2.342 1.900 -2.203; H -0.880 2.899 -2.185; H -2.428 3.584 -1.628; H -0.456 3.229 1.869; H -1.321 4.373 0.800; H 0.286 3.728 0.345"}}, {"species": "HCl", "name": "hydrogen chloride", "formula": "HCl", "smiles": "Cl", "spin": "singlet"}], "run_times": ["search over shapes, conformers and spins, with the learned potential OrbMol-v2, 4 runs (2 to 33 atoms): 9 to 726 s each on 4 vCPUs (AMD EPYC).", "PBE0-D3(BJ) relaxations and vibrations, in the DFT code, 2 runs (31 to 33 atoms): 2,050 to 3,171 s each on 16 vCPUs (AMD EPYC).", "single points in four functionals, with PBE0's charges and bond orders, in the DFT code, 5 runs (31 to 35 atoms): 278 to 582 s each on 16 vCPUs (AMD EPYC, Intel Xeon).", "PBE0-D3(BJ) relaxations and vibrations, in the DFT code, 2 runs (2 to 4 atoms): 4 to 7 s each on 4 vCPUs (AMD EPYC).", "single points in four functionals, with PBE0's charges and bond orders, in the DFT code, 2 runs (2 to 4 atoms): 8 to 15 s each on 4 vCPUs (AMD EPYC).", "PBE0 single points without and with spin–orbit coupling, in the DFT code, 3 runs (31 to 35 atoms): 175 to 280 s each on 16 vCPUs (AMD EPYC).", "PBE0 single points without and with spin–orbit coupling, in the DFT code, 2 runs (2 to 4 atoms): 3 s each on 4 vCPUs (AMD EPYC).", "search for the saddle point, with the learned potential OrbMol-v2, 2 runs (35 atoms): 1,162 to 2,456 s each on 4 vCPUs (AMD EPYC).", "PBE0-D3(BJ) saddle search and vibrations, in the DFT code (35 atoms): 7,201 s on 16 vCPUs (Intel Xeon)."]}